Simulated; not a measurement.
{"formula": "LaCo2Sn2", "space_group": "C2/m", "property": "Mössbauer parameters", "of": {"nucleus": "119Sn"}, "method": {"name": "r²SCAN", "program": "dft", "known_error": "In our tests its isomer shifts missed 27 measured ones by 0.12 mm/s on average, and its splittings were typically a quarter off, and too large for tin(II)."}, "notes": ["The parameters are for atoms at rest. Velocities are for the γ ray of 23.87 keV. The splitting has the sign of eQVzz, for the excited level's tabulated quadrupole moment Q of −132 mb (Stone, IAEA, INDC(NDS)-0833, 2021). A site's number counts its element's sites in the structure's order.", "The hyperfine field rests on the calculated magnetic order, leaves out its orbital and dipolar parts, and isn't given as a value. At Sb in Pd₂MnSb it was 15% too large (Phys. Rev. C 13, OSTI 7362589).", "The isomer shift is against CaSnO₃ or SnO₂, from the density at the nucleus by a straight line that is fitted to the measured shifts of 27 sites. How well it ranks similar crystals hasn't been tested.", "Spin–orbit coupling is left out, which can move the gradients at and beside Sn. In our tests it moved some heavy elements' by next to nothing, and Bi's in Bi₂Se₃ by over half.", "The gradients are those of the magnetic state, whose order, uneven filling of the orbitals or slight distortion can give a site a gradient or an asymmetry that the structure's symmetry forbids.", "The remaining notes are on the crystal's structure and ground state.", "r²SCAN puts the magnetic metals Cr, Fe and Co too low in energy beside many of their compounds, so one that has been made can seem unstable, most of all where that element is among its competing phases.", "r²SCAN can give a metal moments that are too large, or that the real one lacks, and can choose the wrong order."], "caution": "The crystal's structure or ground state is in some doubt; see the notes after the results.", "values": {"sites": {"Sn1": {"isomer_shift_mm_per_s": 1.79, "quadrupole_splitting_mm_per_s": 1.29, "Vzz_1e21_V_per_m2": -15.5, "asymmetry": 0.01, "Vzz_axis": "along c", "contact_hyperfine_field_T": null}, "Sn2": {"isomer_shift_mm_per_s": 1.69, "quadrupole_splitting_mm_per_s": 0.37, "Vzz_1e21_V_per_m2": -4.17, "asymmetry": 0.59, "Vzz_axis": "at 34° to its shortest bond (to Co)", "contact_hyperfine_field_T": null}}, "mean_isomer_shift_mm_per_s": 1.74}, "structure": {"cell": {"a": 6.33, "b": 6.301, "c": 10.582, "beta": 91.7}, "sites": [["La", "4i", 0.2404, 0, 0.2481], ["Co", "4g", 0, 0.22, 0], ["Co", "4i", 0.2586, 0, 0.6298], ["Sn", "4h", 0, 0.2482, 0.5], ["Sn", "4i", 0.2665, 0, 0.8743]], "relaxed_in": "r²SCAN", "starting_structure": "a calculated one from the Alexandria database"}, "ground_state": {"method": "r²SCAN", "program": "dft", "energy_above_hull_meV_per_atom": 136, "magnetic_order": "antiferromagnetic"}, "notes_on_the_results": {"notes": ["At Sn1 the calculation gives a contact hyperfine field of zero.", "At Sn2 the calculation gives a contact hyperfine field of size 1.2 T.", "By Löwdin's projections, Sn1's valence shell holds 1.41 s and 2.95 p electrons, of which the p orbital along the axis of Vzz holds 1.14 electrons, and the two across it 0.91 each on average; Sn2's valence shell holds 1.43 s and 3.25 p electrons, of which the p orbital along the axis of Vzz holds 1.10 electrons, and the two across it 1.08 each on average. These counts move charge from anions to cations, so they compare only between sites with like neighbours, and to about 0.03 electron. In our tests such counts followed large changes of a gradient, but not always those of about 10%. In a few test crystals an s electron was worth about +3.6 mm/s of shift, and a p electron −0.4.", "The remaining notes are on the crystal's structure and ground state.", "The crystal's relaxation began in space group P2_1/m with 10 atoms in the primitive cell, and didn't keep that symmetry.", "Another structure of this formula, one built by analogy with a form of LaCo₂Ge₂, in space group I4/mmm, lies 6 meV per atom below the crystal."]}, "run_times": {"this_property": ["r²SCAN single point with electric field gradients, 2 runs (20 atoms, spin-polarised): 3.3 min (240 k-points) and 4.5 min (480 k-points) on 16 vCPUs.", "r²SCAN single point (20 atoms, 240 k-points, spin-polarised): 3.3 min on 16 vCPUs (AMD EPYC).", "Together these used 3.0 vCPU-hours."]}}